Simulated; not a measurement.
{"formula": "CaAg5Ga2", "space_group": "Immm", "property": "orbital make-up of the electronic states", "method": {"name": "r²SCAN, with Löwdin's projections of the states", "program": "our DFT code", "known_error": "In our tests on 61 crystals, our DFT code and VASP agreed within 0.05 eV on a centre and 1 point on a share nine times in ten, but another choice of orbitals often changes a share by 10 to 60% of itself, and typically moves a centre by 0.1 eV, or by 0.3 for an early metal's d and 0.7 for a metal's p."}, "notes": ["Our DFT code projects the states on free atoms' orbitals, made orthogonal by Löwdin's method, and our own script averages over energy, so counts and shares are approximate.", "A shell's centre is the mean energy of the middle 80% of its filled states, over all its element's atoms, and its marks are the means around their 10% and 90% points. Its count includes its share of the bonds, so a formally empty shell has one too.", "Energies are from the Fermi level, and states are counted down to −12 eV, or −17 for Ga 4s and Ga 4p. A shell may have gaps between its marks, so its centre is a mean and needn't be a level. Weight in a distant band can pull a mark far out, and the centre too.", "Densities of states are of both spins, and are converged to about 5%, except beside narrow peaks and in dips. Those at the Fermi level are averaged over about 0.1 eV, so beside a steep edge they take in its tail.", "The rest of the states lies in shells that aren't named, such as most elements' outer s, or in no orbital, as between the atoms. Most metals' empty p shells aren't projected on, so their neighbours' counts and shares take in part of that weight.", "The empty d shell of Ca is projected on for the shares, and not for the counts.", "The d shell of Ca is wide enough to take in part of the neighbours' states, so its weight at the Fermi level can be too high."], "structure": {"cell": {"a": 3.979, "b": 7.716, "c": 10.177}, "sites": [["Ca", "2a", 0, 0, 0], ["Ag", "2d", 0.5, 0, 0.5], ["Ag", "8l", 0, 0.1905, 0.3555], ["Ga", "4j", 0.5, 0, 0.2381]], "relaxed_in": "r²SCAN", "starting_structure": "a calculated one from the Alexandria database"}, "values": {"filled_shells": {"Ag 4d": {"electrons_per_atom": 9.8, "centre_eV": -5.02, "lower_mark_eV": -6.1, "upper_mark_eV": -3.9}, "Ga 4s": {"electrons_per_atom": 1.5, "centre_eV": -6.48, "lower_mark_eV": -8.5, "upper_mark_eV": -1.8}, "Ga 4p": {"electrons_per_atom": 2.8, "centre_eV": -2.63, "lower_mark_eV": -6.0, "upper_mark_eV": -0.3}}, "states_at_the_fermi_level_per_eV_per_atom": 0.36, "mean_states_per_eV_per_atom_in_ranges_from_the_fermi_level": {"−1.5 to 0 eV": 0.38, "−0.3 to 0 eV": 0.39, "0 to 0.3 eV": 0.34, "0 to 1.5 eV": 0.34}, "shares_at_the_fermi_level_percent": {"Ga 4p": 46, "Ca 3d": 15, "Ag 4d": 11, "Ga 4s": 4, "the rest": 24}, "states_at_the_fermi_level_per_eV_per_atom_of_its_element": {"Ca 3d": 0.43, "Ag 4d": 0.065, "Ga 4s": 0.057, "Ga 4p": 0.66}}, "ground_state": {"method": "r²SCAN", "program": "our DFT code", "energy_above_hull_meV_per_atom": 82, "magnetic_order": "none"}, "notes_on_the_results": {"notes": ["Within 1.5 eV of the Fermi level the density of states, per eV and atom and averaged over about 0.1 eV, is highest (0.43) at −0.35 eV. Within 1.5 eV of the Fermi level it is lowest (0.31) at the upper end of that range."]}, "run_times": {"this_property": ["Our DFT code, r²SCAN single point with density of states, 2 runs (8 atoms, 10×10×10 k-mesh, 19×19×19 k-mesh for the density of states): 45 to 55 s each on 16 vCPUs (AMD EPYC).", "Of these, the runs added for the analysis of the shells (methods run: r²SCAN) used 15 vCPU-minutes.", "Of these, the runs added for the analysis of the Fermi level (methods run: r²SCAN) used 12 vCPU-minutes.", "A calculation may also rest on runs that weren't added for it."]}}